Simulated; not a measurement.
{"formula": "K2PrIO6", "space_group": "Fm-3m", "property": "relaxed structure and formation energy", "method": {"name": "r²SCAN", "program": "our DFT code", "known_error": "On compounds of trivalent lanthanides with 4f in the core in our tests, it missed measured volumes by 1.5% and five formation enthalpies by 0.1 eV per atom on average. Its competing phases and elements may have used any of our builds. Put on one zero, their energies agreed within 0.13 meV per atom in nine of ten, but about one magnetic run in fifty ended in another state."}, "notes": ["A learned potential took the relaxation's first steps, and DFT finished it. No distortion of lower symmetry was looked for, except any that an order of spins or orbitals brings, so the crystal may be unstable against one.", "The values with spin–orbit coupling rest on a further run, with no atom moved. All the others leave it out.", "The hull is built from a list of measured and predicted phases of these elements, in the same method. Most of those were relaxed by a learned potential and then loosely by DFT, which in a few left the potential's cell as it was.", "Our list of phases has no other structure of this formula, so none was compared.", "Pr is calculated as trivalent, with its 4f electrons held in the core, so their moment and levels are left out. Its PAW file is pslibrary's, regenerated with an added f projector that was set by agreement with VASP.", "Holding 4f in the core leaves false steps in formation energy from one lanthanide to the next. In our tests against measurement, and relative to La₂O₃, the sesquioxides in plain r²SCAN are bound too weakly by 0.4 eV for each Pr, 0.25 for Nd and 0.1 for Sm, and too strongly by up to 0.1 for Tb to Er and 0.2 for Tm. Gd's and Lu's, with 4f in the valence, are 0.15 and 0.2 too weak on that scale. The steps are smaller in alloys. The energy above the hull mostly cancels these steps. A frozen 4f shell overstates the lanthanides' contraction. In our r²SCAN tests against measured cells, insulators' volumes were typically 2% too large with Pr or Nd and 1 to 2% too small with Dy to Tm, against 0.5% too large with Y, La or Lu. Pr's filled 4f level can really lie above the anions' bands, and narrow the gap greatly. Pr₂O₃'s measured optical gap is 3.9 eV (quoted by Boust et al., arXiv:2110.00400), while in our test HSE06 gave 5.3 with Pr's 4f shell frozen.", "The gap in r²SCAN is usually too narrow, unless a real 4f level lies inside it.", "Its values with spin–orbit coupling are our DFT code's without it, plus the changes that VASP finds in r²SCAN, since our DFT code can't add it with our PAW files that hold 4f electrons in the core."], "structure": {"cell": {"a": 8.457}, "sites": [["K", "8c", 0.25, 0.25, 0.25], ["Pr", "4a", 0, 0, 0], ["I", "4b", 0.5, 0.5, 0.5], ["O", "24e", 0.2777, 0, 0]], "relaxed_in": "r²SCAN", "before_relaxation": {"source": "a calculated one from the Alexandria database", "space_group": "Fm-3m", "cell": {"a": 8.526}, "sites": [["K", "8c", 0.25, 0.25, 0.25], ["Pr", "4a", 0, 0, 0], ["I", "4b", 0.5, 0.5, 0.5], ["O", "24e", 0.2764, 0, 0]]}}, "values": {"formation_energy_eV_per_atom": -1.816, "energy_above_hull_meV_per_atom": 0, "band_gap_eV": 3.1, "gap_is_direct": false, "least_direct_gap_eV": 3.13, "density_g_per_cm3": 4.85, "volume_Å3_per_atom": 15.12, "magnetic_order_without_4f_moments": "none", "formation_energy_with_spin_orbit_eV_per_atom": -1.808, "band_gap_with_spin_orbit_eV": 3.1, "least_direct_gap_with_spin_orbit_eV": 3.13, "dimensions_of_bonding": 3, "is_polar": false, "nearest_neighbours_Å": {"I–O": 1.88, "Pr–O": 2.35, "K–O": 3.0}, "neighbours": {"K": "12 O at 3.00 Å [KO₁₂ cuboctahedron]", "Pr": "6 O at 2.35 Å [PrO₆ octahedron]", "I": "6 O at 1.88 Å [IO₆ octahedron]", "O": "1 I at 1.88 Å, 1 Pr at 2.35 Å and 4 K at 3.00 Å"}, "shortest_distances_of_other_pairs_Å": {"K–Pr": 3.66}, "lowest_mixture_of_other_formulas": [{"formula": "K3IO5", "space_group": "P3_121", "share_of_atoms": 0.6, "formation_energy_eV_per_atom": -1.256, "structure_is_by_analogy": true}, {"formula": "Pr3IO8", "space_group": "P2_1/c", "share_of_atoms": 0.4, "formation_energy_eV_per_atom": -2.546, "structure_is_by_analogy": true}], "energy_above_that_mixture_meV_per_atom": -45}, "notes_on_the_results": {"notes": ["Through its 6 O, Pr shares corners with 6 I. Through its 6 O, I shares corners with 6 Pr. That count leaves out K.", "The formation energy is relative to bcc K, double hcp Pr, solid I₂ and O₂ molecules.", "The relaxed crystal is itself among the listed phases, one from Alexandria.", "No moments survive from a start with parallel spins.", "The band gap is indirect, from Γ to X. The least direct gap lies at X.", "In VASP's r²SCAN, the gap with spin–orbit coupling is 3.05 eV, against 3.06 eV without it."]}, "run_times": {"relaxation_and_ground_state": ["The learned potential PET-OMat, first guess at the structure, which DFT may not use (10 atoms): 14 s on 4 vCPUs (AMD EPYC).", "Our DFT code, r²SCAN single point, 2 runs (10 atoms): 8 s (4×4×4 k-mesh, spin-polarised) and 9 s (7×7×7 k-mesh) on 4 vCPUs (Intel Xeon).", "Our DFT code, r²SCAN relaxation (10 atoms, 4×4×4 k-mesh, 5 steps): 8 s on 4 vCPUs (Intel Xeon).", "Our DFT code, r²SCAN single point with band energies, 2 runs (10 atoms, 4×4×4 k-mesh): 7 s (bands at 12 k-points) and 8 s (bands at 33 k-points) on 4 vCPUs (Intel Xeon)."]}}